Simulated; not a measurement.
{"formula": "Sr4GeS5", "space_group": "I4", "property": "relaxed structure and formation energy", "method": {"name": "r²SCAN+rVV10", "program": "dft", "known_error": "On compounds with a large volume per atom in our tests, it missed measured formation enthalpies by 0.06 eV per atom and volumes by 1.7% on average. Its competing phases and elements may have used any of our builds. Put on one zero, their energies agreed within 0.13 meV per atom in nine of ten, but about one magnetic run in fifty ended in another state."}, "notes": ["The hull is built from a list of measured and predicted phases of these elements, in the same method. Most of those were relaxed by a learned potential and then loosely by DFT, which in a few left the potential's cell as it was.", "A label such as S1 counts that element's sites, in the structure's order.", "Our list of phases has no other structure of this formula, so none was compared.", "The gap in r²SCAN+rVV10 is typically 20 to 30% too narrow, by our tests."], "caution": "Some of these results are doubtful; see the notes after them.", "values": {"formation_energy_eV_per_atom": -2.004, "energy_above_hull_meV_per_atom": 69, "cohesive_energy_eV_per_atom": 4.73, "band_gap_eV": 2.69, "gap_is_direct": false, "least_direct_gap_eV": 2.99, "density_g_per_cm3": 3.69, "volume_Å3_per_atom": 26.23, "magnetic_order": "none", "dimensions_of_bonding": 3, "is_polar": true, "nearest_neighbours_Å": {"Ge–S": 2.36, "Sr–S": 2.96}, "neighbours": {"Sr": "6 S at 2.96 to 3.03 Å [SrS₆ octahedron, angles 80 to 97°]", "Ge": "5 S (1 at 2.36 and 4 at 2.91 Å) [GeS₅ square pyramid]", "S1": "1 Ge at 2.36 Å and 4 Sr at 2.99 Å", "S2": "1 Ge at 2.91 Å and 5 Sr at 2.96 to 3.03 Å"}, "lowest_mixture_of_other_formulas": [{"formula": "SrS", "space_group": "Fm-3m", "share_of_atoms": 0.6, "formation_energy_eV_per_atom": -2.489, "structure_is_from": "the Materials Project"}, {"formula": "Sr2GeS4", "space_group": "P2_1/m", "share_of_atoms": 0.35, "formation_energy_eV_per_atom": -1.655, "structure_is_from": "the Materials Project"}, {"formula": "Ge", "share_of_atoms": 0.05}], "energy_above_that_mixture_meV_per_atom": 69}, "structure": {"cell": {"a": 9.37, "c": 5.976}, "sites": [["Sr", "8c", 0.1006, 0.2996, 0], ["Ge", "2a", 0, 0, 0.4682], ["S", "2a", 0, 0, 0.0734], ["S", "8c", 0.0974, 0.2937, 0.4987]], "relaxed_in": "r²SCAN+rVV10", "before_relaxation": {"source": "a calculated one from the Alexandria database", "space_group": "I4", "cell": {"a": 9.447, "c": 6.026}, "sites": [["Sr", "8c", 0.1011, 0.2998, 0], ["Ge", "2a", 0, 0, 0.4643], ["S", "2a", 0, 0, 0.0667], ["S", "8c", 0.0973, 0.2935, 0.4983]]}}, "notes_on_the_results": {"notes": ["A learned potential took the relaxation's first steps, and DFT finished it. Its relaxation looked for no distortion of lower symmetry, except any that an order of spins or orbitals brings. A separate calculation of its harmonic phonons, in the same method, gave an imaginary mode. That may mean that the crystal would distort at 0 K. These values are for the structure as given.", "Through its 6 S, Sr shares edges with 9 Sr and 2 Ge, and corners with 5 Sr (Sr–S–Sr 163 to 178°) and 2 Ge. Through its 5 S, Ge shares edges with 8 Sr, and corners with 8 Sr.", "The formation energy is relative to fcc Sr (ferromagnetic in r²SCAN+rVV10, unlike the real metal; the moments lower that metal by about 8 meV per Sr atom), diamond Ge and orthorhombic S₈.", "No moments survive from a start with parallel spins.", "The band gap is indirect, from the zone-boundary point k = (0.5, 0.5, 0.5) to the zone-boundary point k = (1, 0, 0). The least direct gap lies at the zone-boundary point k = (0.5, 0.5, 0). Here k is in the reciprocal axes of the conventional cell."]}, "run_times": {"relaxation_and_ground_state": ["The learned potential PET-MAD, first guess at the structure, which DFT may not use (10 atoms): 15 s on 4 vCPUs (AMD EPYC).", "r²SCAN+rVV10 single point, 2 runs (10 atoms): 12 s (32 k-points, spin-polarised) and 17 s (160 k-points) on 4 vCPUs (AMD EPYC).", "r²SCAN+rVV10 relaxation (10 atoms, 32 k-points, 5 steps): 14 s on 4 vCPUs (AMD EPYC).", "r²SCAN+rVV10 single point with band energies, 2 runs (10 atoms, 32 k-points): 15 s (bands at 13 k-points) and 18 s (bands at 42 k-points) on 4 vCPUs (AMD EPYC).", "Together these used 6.1 vCPU-minutes."]}}